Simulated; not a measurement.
{"formula": "CsGaAsH", "space_group": "P3m1", "property": "relaxed structure and formation energy", "method": {"name": "r²SCAN+rVV10", "program": "dft"}, "notes": ["A learned potential took the relaxation's first steps, and DFT finished it. No distortion of lower symmetry was looked for, except any that an order of spins or orbitals brings, so the crystal may be unstable against one.", "The hull is built from a list of measured and predicted phases of these elements, in the same method. Most of those were relaxed by a learned potential and then loosely by DFT, which in a few left the potential's cell as it was.", "The formation energy leaves out zero-point energy, which matters with so much hydrogen.", "The formation energy is relative to bcc Cs, α-Ga, grey As and H₂ molecules.", "Our list of phases has no other structure of this formula, so none was compared.", "The gap in r²SCAN+rVV10 is typically 20 to 30% too narrow, by our tests."], "values": {"formation_energy_eV_per_atom": -0.489, "energy_above_hull_meV_per_atom": 0, "cohesive_energy_eV_per_atom": 2.79, "band_gap_eV": 1.35, "gap_is_direct": true, "least_direct_gap_eV": 1.35, "density_g_per_cm3": 4.81, "volume_Å3_per_atom": 24.04, "magnetic_order": "none", "dimensions_of_bonding": 3, "is_polar": true, "nearest_neighbours_Å": {"Ga–H": 1.61, "Ga–As": 2.5, "Cs–H": 2.76}, "neighbours": {"Cs": "3 H at 2.76 Å and 3 As at 3.64 Å [CsH₃As₃ octahedron, angles 69 to 97°; 3 more As at 4.47 Å]", "Ga": "1 H at 1.61 Å and 3 As at 2.50 Å [GaHAs₃ tetrahedron]", "As": "3 Ga at 2.50 Å and 3 Cs at 3.64 Å", "H": "1 Ga at 1.61 Å and 3 Cs at 2.76 Å"}, "shortest_distances_of_other_pairs_Å": {"Cs–Ga": 3.84}, "lowest_mixture_of_other_formulas": [{"formula": "Cs3Ga3As4", "space_group": "Pnna", "share_of_atoms": 0.625, "formation_energy_eV_per_atom": -0.61, "structure_is_by_analogy": true}, {"formula": "CsGaH4", "space_group": "Pnma", "share_of_atoms": 0.375, "formation_energy_eV_per_atom": -0.284, "structure_is_from": "the Materials Project"}], "energy_above_that_mixture_meV_per_atom": -1}, "structure": {"cell": {"a": 4.12, "c": 6.543}, "sites": [["Cs", "1a", 0, 0, 0], ["Ga", "1b", "1/3", "2/3", 0.4609], ["As", "1c", "2/3", "1/3", 0.5793], ["H", "1b", "1/3", "2/3", 0.2141]], "relaxed_in": "r²SCAN+rVV10", "before_relaxation": {"source": "a calculated one from the Alexandria database", "space_group": "P3m1", "cell": {"a": 4.188, "c": 6.673}, "sites": [["Cs", "1a", 0, 0, 0], ["Ga", "1b", "1/3", "2/3", 0.4621], ["As", "1c", "2/3", "1/3", 0.5828], ["H", "1b", "1/3", "2/3", 0.2156]]}}, "notes_on_the_results": {"notes": ["Through its 3 As and 1 H, Ga shares corners with 6 Ga (Ga–As–Ga 111°). That count leaves out Cs.", "The relaxed crystal is itself among the listed phases, one from Alexandria.", "No moments survive from a start with parallel spins.", "The band gap is direct, at A."], "on_the_method": {"known_error": "On compounds with a large volume per atom in our tests, it missed measured formation enthalpies by 0.06 eV per atom and volumes by 1.7% on average. Its competing phases and elements may have used any of our builds. Put on one zero, their energies agreed within 0.13 meV per atom in nine of ten, but about one magnetic run in fifty ended in another state."}}, "run_times": {"relaxation_and_ground_state": ["The learned potential PET-MAD, first guess at the structure, which DFT may not use (4 atoms): 13 s on 4 vCPUs (AMD EPYC).", "r²SCAN+rVV10 single point, 2 runs (4 atoms): 9 s (450 k-points) and 11 s (144 k-points, spin-polarised) on 4 vCPUs (Intel Xeon).", "r²SCAN+rVV10 relaxation (4 atoms, 144 k-points, 5 steps): 8 s on 4 vCPUs (Intel Xeon).", "r²SCAN+rVV10 single point with band energies, 2 runs (4 atoms, 144 k-points): 7 s (bands at 15 k-points) and 10 s (bands at 103 k-points) on 4 vCPUs (Intel Xeon).", "Together these used 3.9 vCPU-minutes."]}}